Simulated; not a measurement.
{"formula": "Sr2InAl", "space_group": "P4/mmm", "property": "Bader charges", "method": {"name": "r²SCAN, with Bader's analysis of the density", "program": "our DFT code", "known_error": "In our tests on over 100 crystals, our DFT code's and VASP's mean charges of an element differed by 0.01 e in the median, and by about 0.3 e at most, in perchlorates, where our DFT code's match a calculation with all the electrons."}, "notes": ["A Bader charge is not an oxidation state: in a salt it's usually smaller, and in an alloy it also counts how the atoms share the space.", "Our own script averages the atoms' charges, and gives any maximum of the density on a bond between two like atoms of a non-metal or metalloid to those atoms.", "Electrons between the atoms, as in an electride, count as an atom's unless the density has a maximum there."], "values": {"mean_charges_e": {"Sr": 1.26, "In": -1.24, "Al": -1.28}, "mean_basin_volumes_Å3": {"Sr": 21.7, "In": 43.9, "Al": 41.3}}, "structure": {"cell": {"a": 3.996, "c": 8.048}, "sites": [["Sr", "2g", 0, 0, 0.2568], ["In", "1c", 0.5, 0.5, 0], ["Al", "1d", 0.5, 0.5, 0.5]], "relaxed_in": "r²SCAN", "starting_structure": "a calculated one from the Alexandria database"}, "ground_state": {"method": "r²SCAN", "program": "our DFT code", "energy_above_hull_meV_per_atom": 102, "magnetic_order": "none"}, "run_times": {"this_property": ["Our DFT code, r²SCAN single point with Bader charges (4 atoms, 1,690 k-points): 18 s on 4 vCPUs (Intel Xeon)."]}}